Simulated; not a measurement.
{"formula": "C18H8O2S2", "space_group": "P2_1/c", "property": "Bader charges", "method": {"name": "r²SCAN+rVV10, with Bader's analysis of the density", "program": "our DFT code", "known_error": "In our tests on over 100 crystals, our DFT code's and VASP's mean charges of an element differed by 0.01 e in the median, and by about 0.3 e at most, in perchlorates, where our DFT code's match a calculation with all the electrons."}, "notes": ["Sites are numbered by element in the order of the structure's list, and are given only where an element's atoms differ by 0.05 e or more.", "A Bader charge is not an oxidation state: in a salt it's usually smaller, and in an alloy it also counts how the atoms share the space.", "Our own script averages the atoms' charges, and gives any maximum of the density on a bond between two like atoms of a non-metal or metalloid to those atoms."], "caution": "The crystal's structure or ground state is in some doubt; see the notes after the results.", "structure": {"cell": {"a": 6.242, "b": 5.319, "c": 18.718, "beta": 97.91}, "sites": [["C", "4e", 0.0353, 0.0563, 0.1167], ["C", "4e", 0.0452, 0.1754, 0.8566], ["C", "4e", 0.0893, 0.686, 0.4402], ["C", "4e", 0.1008, 0.7192, 0.1979], ["C", "4e", 0.2387, 0.1193, 0.152], ["C", "4e", 0.2505, 0.2648, 0.8869], ["C", "4e", 0.2886, 0.594, 0.4691], ["C", "4e", 0.3709, 0.1334, 0.9416], ["C", "4e", 0.4131, 0.7318, 0.5295], ["H", "4e", 0.0266, 0.6441, 0.9616], ["H", "4e", 0.0862, 0.5468, 0.2273], ["H", "4e", 0.3161, 0.0635, 0.3676], ["H", "4e", 0.3363, 0.2207, 0.6414], ["O", "4e", 0.3389, 0.5794, 0.0553], ["S", "4e", 0.3255, 0.6, 0.7149]], "relaxed_in": "r²SCAN+rVV10", "starting_structure": "a measured one from the Crystallography Open Database"}, "values": {"mean_charges_e": {"C": 0.04, "H": 0.12, "O": -1.19, "S": 0.34}, "charges_of_unlike_sites_e": {"C1": 0.02, "C2": 0.02, "C3": -0.01, "C4": -0.3, "C5": -0.3, "C6": -0.02, "C7": -0.03, "C8": -0.03, "C9": 1.0, "H1": 0.12, "H2": 0.13, "H3": 0.09, "H4": 0.16}, "mean_basin_volumes_Å3": {"C": 10.0, "H": 5.7, "O": 16.1, "S": 24.2}}, "ground_state": {"method": "r²SCAN+rVV10", "program": "our DFT code", "energy_above_hull_meV_per_atom": 233, "magnetic_order": "none"}, "notes_on_the_results": {"notes": ["The remaining notes are on the crystal's structure and ground state.", "In our tests on crystals of molecules, so narrow a gap in r²SCAN+rVV10 was typically 25 to 40% narrower than HSE06's, which may itself be too narrow."]}, "run_times": {"this_property": ["Our DFT code, r²SCAN+rVV10 single point with Bader charges (60 atoms, 60 k-points): 22 s on 16 vCPUs (AMD EPYC)."]}}